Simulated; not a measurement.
{"formula": "UO2(NO3)2·6H2O", "space_group": "Cmc2_1", "property": "spin–orbit splittings at the band edges", "method": {"name": "r²SCAN with spin–orbit coupling", "program": "dft", "known_error": "In our tests on 11 semiconductors with no atom heavier than tellurium, r²SCAN's split-off energies were typically 5% under the measured ones (in Carrier and Wei, arXiv:cond-mat/0403409), while its gaps are usually too narrow, and its spin splittings have had only one test against measurement (Sakano et al., arXiv:1205.3005)."}, "notes": ["The bands, and so the gap, were made self-consistent with spin–orbit coupling, with no atom moved.", "Coordinates of k are in the reciprocal axes of the conventional cell.", "The remaining notes are on the crystal's structure and ground state.", "Where empty 5f levels set the gap, that in r²SCAN+rVV10 can be far narrower than a hybrid functional's, and we haven't tested it against measurement.", "With spin–orbit coupling a gap in r²SCAN+rVV10 is usually too narrow, so it needn't be nearer the real one than the gap without."], "caution": "Some of these results are doubtful; see the notes after them.", "values": {"r²SCAN_gap_without_the_coupling_eV": 2.96, "r²SCAN_gap_with_the_coupling_eV": 2.63, "valence_top_at": "near k = (0.25, 0, 0)", "conduction_bottom_at": "near k = (0.25, 0, 0)", "valence_spin_splitting_meV": 18, "valence_spin_splitting_coefficient_α_eV_Å": 0.08, "conduction_spin_splitting_meV": 0}, "structure": {"cell": {"a": 12.788, "b": 7.8, "c": 11.076}, "sites": [["N", "4a", 0, 0.0106, 0], ["N", "4a", 0, 0.2914, 0.296], ["H", "8b", 0.1309, 0.2923, 0.5802], ["H", "8b", 0.1303, 0.0507, 0.241], ["H", "8b", 0.2005, 0.1006, 0.6933], ["H", "8b", 0.2307, 0.3174, 0.9797], ["H", "8b", 0.2308, 0.4293, 0.8562], ["H", "8b", 0.236, 0.3605, 0.6401], ["U", "4a", 0, 0.3659, 0.9121], ["O", "4a", 0, 0.1416, 0.525], ["O", "4a", 0, 0.1463, 0.2511], ["O", "4a", 0, 0.2742, 0.7659], ["O", "4a", 0, 0.4581, 0.059], ["O", "8b", 0.084, 0.0947, 0.9855], ["O", "8b", 0.0839, 0.3676, 0.3207], ["O", "8b", 0.1862, 0.3749, 0.9185], ["O", "8b", 0.2033, 0.2639, 0.5956], ["O", "8b", 0.2023, 0.0112, 0.2357]], "relaxed_in": "r²SCAN+rVV10", "starting_structure": "a calculated one from the Materials Project"}, "ground_state": {"method": "r²SCAN+rVV10", "program": "dft", "energy_above_hull_meV_per_atom": 0, "magnetic_order": "none"}, "notes_on_the_results": {"notes": ["r²SCAN's gap with the coupling, 2.63 eV, is well under HSE06's with spin–orbit coupling, 4.61, which can make the spin splittings many times too large.", "Without the coupling, neither edge is a threefold level that lies clear of the other bands, so no split-off energy is given.", "Spins at the valence edge: the band's two branches lie 18 meV apart. The edge lies 0.123 Å⁻¹ from Γ, where time reversal makes them meet, and 4.2 meV higher than the band there. Near Γ they part by 2αk, with a linear coefficient α of 0.08 eV Å along [1 0 0], under 0.05 along [0 1 0], and next to nothing at right angles to both. The spins mix Rashba's pattern with Dresselhaus's. Their component along any one axis makes up at most 89% of their squared length, with each direction of k weighted by its splitting squared. But the spin–orbit field that splits the branches keeps less to one axis than the spins do, since they follow it more fully along some axes than along others. The field's share, which is the largest α² over the sum of α² along α's three principal axes, is 81%, and counts as the overall share. Rashba's pattern makes up 81% of the spins' squared length, with the same weights.", "Spins at the conduction edge: the band's two branches lie within 1 meV of each other. At Γ the level is fourfold, or nearly, so no one linear coefficient describes it."]}, "run_times": {"this_property": ["r²SCAN single point (58 atoms, 18 k-points): 53 s on 4 vCPUs (Intel Xeon 6975P-C).", "r²SCAN single point (58 atoms, 96 k-points): 37 s on 16 vCPUs (AMD EPYC).", "r²SCAN single point with band energies (58 atoms, 18 k-points, bands at 39 k-points): 41 s on 16 vCPUs (AMD EPYC).", "r²SCAN single point with band energies (58 atoms, 18 k-points, bands at 11 k-points): 70 s on 4 vCPUs (AMD EPYC 9R45).", "r²SCAN+SOC single point with band energies (58 atoms, 18 k-points, with a search for the band edges over many further k-points): 6.7 min on 16 vCPUs (Intel Xeon).", "Together these used 2.3 vCPU-hours."]}}